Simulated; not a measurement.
{"property": "how strain changes a hop's barrier", "host": "zircon-type HfSiO4", "formula": "HfSiO4", "defect": "an interstitial Sn", "symbol": "Sn_i", "method": "Plane-wave PAW DFT, in a supercell of 180 sites with one k-point away from Γ, Gaussian smearing of 0.01 eV and no symmetry, at 0 K and without vibrations, dispersion or spin–orbit coupling. The starts are the lowest form and the highest saddle of the lowest path for long-range travel that a search with elastic bands had found in r²SCAN, without strain and with an older build. r²SCAN relaxed the atoms to 0.005 eV/Å without strain, and to 0.01 at each strain of the series. The saddle, to twice those forces, came from a minimum-mode search that tested its curvature and order once but not its ends, and was mostly followed by relaxations across that mode and our own Newton steps along it. HSE06 and PBEsol each moved the atoms again, without strain. Each method has its own lattice and elastic constants, and its cutoff's middle is 570 eV in r²SCAN, 510 eV in HSE06 and 510 eV in PBEsol. Each relaxed cell was searched for lower electronic states. A strained one starts from the unstrained structure and magnetic order, so another form may come lower under strain. Dipoles come from the stress less the perfect supercell's, averaged over the defect's own symmetry. Charged formation energies have Kumagai and Oba's correction, with r²SCAN's static permittivity and its slope in the strain. Their dipoles take the band edge's own slope, in place of the program's estimated offset. A barrier is a plain difference of energies.", "known_error": "This kind missed its check against measurements. The main methods missed five measured migration volumes, all small, by 93% of their mean size on average. Only one was in a host with a gap, germanium, where r²SCAN has the right sign but over twice the size. No saddle's anisotropy was checked. A migration volume can depend on the supercell's size, mostly in oxides and Ge. In r²SCAN a larger supercell changed 13 of 77 migration volumes by over 10% and 0.5 Å³, with a median of 19% among those. Ten of them were among the 32 in oxides, and two among the five in Ge.", "definitions": "Strain and stress are positive in tension. The conventional cell's a lies along x and its b in the plane of x and y, and tensors are listed as xx, yy, zz, yz, xz and xy. The elastic dipole is minus the formation energy's slope in the strain, with the atoms' chemical potentials fixed. The relaxation volume is that energy's slope in the pressure, where 1 Å³ is 6.24 meV/GPa. It's the crystal's change of volume at a fixed number of sites. An atom's listed neighbours are only its nearest, and may leave out bonds that are over about a tenth longer. A charged defect's values depend on where its electrons go, and have the Fermi level tied to the valence band's top unless they name the conduction band. Where a strain splits either edge, dipoles and slopes take its mean. The barrier is the saddle's energy over the lowest form's, which needn't lie beside it, and leaves out the defect's formation. The migration dipole is the saddle's less the mean over the lowest form's orientations, and a positive migration volume means that pressure raises the barrier. Under biaxial strain the crystal is a film on the named plane with a free face, and under uniaxial stress a bar along the named direction with free sides, both by linear elasticity. Slopes are for the printed orientation under each equivalent plane or direction. The series takes at each sign the one that lowers the energy most, as if the defect could turn, and does so for the form and the saddle separately, so it gives the easiest copy of this hop, which needn't be enough for long-range travel. The barrier's slopes hold only while a strain splits the lowest form's orientations by less than kT.", "notes": ["Another saddle on the path lay within 0.15 eV of this one, and could become the highest under strain.", "This charge needn't be the stable one at a given Fermi level.", "Without strain, one such path runs only along one line, or any equivalent one, and the search found none as low that spreads further."], "host_crystal": {"space_group": "I4_1/amd", "a_b_c_Å": {"r²SCAN": [6.581, 6.581, 5.971], "HSE06": [6.591, 6.591, 5.958], "PBEsol": [6.582, 6.582, 5.965]}, "volume_per_atom_Å3": {"r²SCAN": 10.78, "HSE06": 10.78, "PBEsol": 10.77}, "bulk_modulus_GPa": {"r²SCAN": 235, "HSE06": 231, "PBEsol": 226}, "elastic_constants_in_r²SCAN_GPa": {"C11": 448, "C12": 69, "C13": 156, "C33": 501, "C44": 117, "C66": 53}, "band_gap_eV": {"r²SCAN": 5.99, "HSE06": 7.24, "PBEsol": 5.37}, "gap_under_pressure_meV_per_GPa": {"r²SCAN": 24.8, "HSE06": 24.6, "PBEsol": 22.8}}, "lowest_form": {"charge": 4, "net_spin_μB": 0, "structure_in_r²SCAN": {"point_group_within_0.1_Å": "1", "in_words": "One Sn lies between the sites, with 2 O at 1.88 to 1.89 Å and 3 O at 2.10 to 2.21 Å. One Si lies between the sites, with 4 O at 1.58 to 1.69 Å. A site of Si, which in the perfect crystal has 4 neighbours at a mean 1.62 Å, is empty, with 4 O at 1.67 to 1.90 Å from its middle. The host's other largest moves are O by 0.46 Å, O by 0.45 Å, O by 0.42 Å and O by 0.40 Å.", "nearest_atoms_Å": ["Si -1.16 1.25 -0.10", "Sn 1.04 -1.20 0.19", "O -1.12 0.13 1.02", "O -0.04 1.22 -1.23", "O -1.09 2.85 0.43", "O -2.77 1.16 -0.60", "O -0.01 -1.41 -1.36", "O 1.47 0.33 1.20", "O 1.28 -3.29 0.30", "O 3.06 -1.24 -0.51", "O 0.16 -1.95 2.08"]}, "Bader_charges_and_volumes_in_r²SCAN": "Sn +2.49 e and 10.4 Å³; Si +3.31 e and 2.7 Å³; the perfect host's Hf +2.81 e and 9.4 Å³; the perfect host's O -1.53 e and 13.1 Å³; the perfect host's Si +3.32 e and 2.8 Å³", "elastic_dipole_eV": {"r²SCAN": [21.3, 29.3, 35.7, 1.1, 2.6, 3.0], "HSE06": [21.1, 29.4, 36.4, 1.0, 2.4, 2.7], "PBEsol": [20.0, 27.2, 34.1, 1.0, 2.5, 3.0]}, "relaxation_volume_Å3": {"r²SCAN": 18.9, "HSE06": 19.2, "PBEsol": 18.4}, "relaxation_volume_with_the_Fermi_level_at_the_conduction_band_Å3": {"r²SCAN": 34.8, "HSE06": 35.0, "PBEsol": 33.0}}, "saddle": {"charge": 4, "net_spin_μB": 0, "structure_in_r²SCAN": {"point_group_within_0.1_Å": "1", "in_words": "One Sn lies between the sites, with 6 O at 1.94 to 2.10 Å and 1 Si at 2.64 Å. The host's other largest moves are O by 0.78 Å, Si by 0.49 Å, Hf by 0.37 Å and Hf by 0.36 Å.", "nearest_atoms_Å": ["Sn 0.00 0.00 0.00", "O -0.38 1.87 -0.32", "O -0.31 -1.95 0.28", "O -1.31 0.29 1.53", "O 1.67 0.38 1.15", "O 1.66 -0.44 -1.13", "O -1.40 -0.45 -1.50", "Si -1.67 -1.91 -0.75", "Si -1.88 1.77 0.98", "Hf 2.00 1.90 -0.85", "Hf 2.02 -1.95 0.85", "O -3.18 1.56 2.64"]}, "Bader_charges_and_volumes_in_r²SCAN": "Sn +2.52 e and 9.1 Å³", "elastic_dipole_eV": {"r²SCAN": [24.5, 37.5, 24.0, 1.3, 0.2, 1.0], "HSE06": [24.4, 37.5, 24.3, 1.3, 0.2, 0.9], "PBEsol": [23.5, 35.1, 23.3, 2.0, 0.3, 0.9]}, "relaxation_volume_Å3": {"r²SCAN": 20.0, "HSE06": 20.5, "PBEsol": 19.8}, "relaxation_volume_with_the_Fermi_level_at_the_conduction_band_Å3": {"r²SCAN": 35.9, "HSE06": 36.2, "PBEsol": 34.4}}, "hop": {"largest_moves_between_its_ends": "Si by (0.7, 0.1, -0.6) Å", "barrier_eV": {"r²SCAN": 1.28, "HSE06": 1.27, "PBEsol": 1.18}, "migration_dipole_eV": {"r²SCAN": [-0.9, 12.2, -11.8, 1.3, 0.2, 1.0], "HSE06": [-0.9, 12.1, -12.2, 1.3, 0.2, 0.9], "PBEsol": [-0.1, 11.4, -10.9, 2.0, 0.3, 0.9]}, "migration_volume_Å3": {"r²SCAN": 1.1, "HSE06": 1.2, "PBEsol": 1.3}, "slopes_of_the_barrier": {"meV_per_%_of_biaxial_strain": {"(0 0 1)": {"r²SCAN": -186, "HSE06": -187, "PBEsol": -181}}, "meV_per_%_of_strain_under_uniaxial_stress": {"[1 0 0]": {"r²SCAN": -19, "HSE06": -21, "PBEsol": -24}, "[0 1 0]": {"r²SCAN": -157, "HSE06": -157, "PBEsol": -146}}}, "classical_rates_with_an_assumed_prefactor_of_1e13_per_s": {"at_400_°C": {"log10_of_hops_per_s": {"r²SCAN": 3.4, "HSE06": 3.5, "PBEsol": 4.2}, "factor_at_1_GPa_of_pressure": {"r²SCAN": 0.89, "HSE06": 0.88, "PBEsol": 0.87}, "range_of_the_methods_in_decades": 0.8}}}, "agreement_of_the_methods": "Each of the defect's volumes and slopes has 3 methods. Of the 8 that aren't close to zero, they agree on every sign, and their range is a median 5% of the largest size.", "series_in_r²SCAN": {"hydrostatic_pressure": {"volume_change_%": [-1.5, 0.0, 1.5], "pressure_GPa": [3.67, 0.0, -3.39], "lowest_form": {"mean_distance_from_Sn_to_its_3_nearest_O_Å": [1.954, 1.957, 1.96]}, "saddle": {"mean_distance_from_Sn_to_its_6_nearest_O_Å": [2.026, 2.031, 2.036]}, "barrier_eV": [1.312, 1.285, 1.262]}, "biaxial_strain_on_(0 0 1)": {"strain_%": [-2.0, -1.0, 0.0, 1.0, 2.0], "stress_GPa": [-9.27, -4.41, 0.0, 3.98, 7.53], "volume_change_per_unit_strain": 1.38, "lowest_form": {"mean_distance_from_Sn_to_its_3_nearest_O_Å": [1.957, 1.957, 1.957, 1.958, 1.96]}, "saddle": {"mean_distance_from_Sn_to_its_6_nearest_O_Å": [2.019, 2.025, 2.031, 2.038, 2.045]}, "barrier_eV": [1.657, 1.471, 1.285, 1.097, 0.896]}, "uniaxial_stress_along_[1 0 0]_unless_another_is_named": {"strain_%": [-1.0, 0.0, 1.0], "stress_GPa": [-4.13, 0.0, 3.83], "volume_change_per_unit_strain": 0.65, "lowest_form": {"direction": ["[1 0 0]", null, "[0 1 0]"], "mean_distance_from_Sn_to_its_3_nearest_O_Å": [1.96, 1.957, 1.96]}, "saddle": {"direction": ["[1 0 0]", null, "[0 1 0]"], "mean_distance_from_Sn_to_its_6_nearest_O_Å": [2.027, 2.031, 2.032]}, "barrier_eV": [1.337, 1.285, 1.166]}}, "run_times": ["r²SCAN relaxation and search for lower states of the perfect supercell, in the DFT code (180 atoms): 201 s on 16 vCPUs (AMD EPYC).", "r²SCAN relaxation and search for lower states, in the DFT code (181 atoms): 250 s on 16 vCPUs (Intel Xeon 6975P-C).", "r²SCAN relaxations and searches for lower states under strain of the perfect supercell, in the DFT code, 4 runs (180 atoms): 239 to 641 s each on 16 vCPUs (AMD EPYC).", "r²SCAN relaxations and searches for lower states under strain, in the DFT code (181 atoms): 2,196 s on 16 vCPUs (Intel Xeon 6975P-C).", "r²SCAN saddle search and search for lower states, in the DFT code (181 atoms): 1,010 s on 16 vCPUs (Intel Xeon 6975P-C).", "r²SCAN saddle searches and searches for lower states under strain, in the DFT code (181 atoms): 1,543 s on 16 vCPUs (AMD EPYC).", "HSE06 relaxation and search for lower states of the perfect supercell, in the DFT code (180 atoms): 38 s on one H200.", "HSE06 relaxation and search for lower states, in the DFT code (181 atoms): 1,348 s on 16 vCPUs (AMD EPYC).", "HSE06 saddle search and search for lower states, in the DFT code (181 atoms): 2,163 s on 16 vCPUs (AMD EPYC).", "PBEsol relaxation and search for lower states of the perfect supercell, in the DFT code (180 atoms): 111 s on 8 vCPUs (AMD EPYC).", "PBEsol relaxation and search for lower states, in the DFT code (181 atoms): 131 s on 8 vCPUs (AMD EPYC).", "PBEsol saddle search and search for lower states, in the DFT code (181 atoms): 524 s on 8 vCPUs (Intel Xeon)."]}